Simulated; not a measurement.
{"formula": "C7H3NO6U", "space_group": "P2_1/c", "property": "refractive index and optical absorption", "method": {"name": "r²SCAN+rVV10 by independent particles, moved to HSE06's gap, without excitons, local fields, phonons or spin–orbit coupling", "program": "dft", "known_error": "In our tests on 54 crystals with direct gaps over 1.2 eV, it missed the refractive index measured below the gap by 3% on average, while Abbe numbers were about a quarter too high, and absorption near the edge was often only half the measured."}, "notes": ["Local fields would lower the index and the absorption most for light polarised perpendicular to its layers. In our tests on four layered semiconductors, that index less the one within the layers was 0.2 to 0.6 too high, so a large birefringence may be half the real one, and a small one many times too small or of the wrong sign. With an empty 5f shell, the real absorption can begin far under HSE06's gap. UO₃'s begins about 1 eV under it (Wei et al., Chem. Sci. 16, 6744, 2025), and uranyl salts absorb from 2.5 eV (Skrodzki et al., Sci. Rep. 8, 11629, 2018), though our HSE06 gives UO₂F₂ a gap of 5.0 eV. If p, d or f levels of uranium form a band edge, spin–orbit coupling mixes them, which can brighten a weak or forbidden transition, though not one that parity forbids, and can shrink the spread between polarisations. r²SCAN+rVV10 misplaces the f levels of uranium, so the transitions from or to them are unreliable.", "The onsets share the error of HSE06's gap.", "The remaining notes are on the crystal's structure and ground state.", "Where empty 5f levels set the gap, that in r²SCAN+rVV10 can be far narrower than a hybrid functional's, and we haven't tested it against measurement.", "With spin–orbit coupling a gap in r²SCAN+rVV10 is usually too narrow, so it needn't be nearer the real one than the gap without."], "caution": "Some of these results are doubtful; see the notes after them.", "structure": {"cell": {"a": 6.387, "b": 15.485, "c": 10.752, "beta": 119.49}, "sites": [["U", "4e", 0.0907, 0.1641, 0.039], ["C", "4e", 0.0264, 0.537, 0.865], ["C", "4e", 0.0542, 0.6211, 0.9144], ["C", "4e", 0.2021, 0.0076, 0.7296], ["C", "4e", 0.3495, 0.1503, 0.7334], ["C", "4e", 0.3584, 0.5264, 0.6316], ["C", "4e", 0.3963, 0.0642, 0.7792], ["C", "4e", 0.4767, 0.7242, 0.7028], ["O", "4e", 0.0382, 0.125, 0.1761], ["O", "4e", 0.1484, 0.2066, 0.9058], ["O", "4e", 0.1789, 0.5639, 0.6264], ["O", "4e", 0.3033, 0.7184, 0.5776], ["O", "4e", 0.3474, 0.0456, 0.0741], ["O", "4e", 0.4735, 0.2082, 0.2234], ["N", "4e", 0.1299, 0.1765, 0.6336], ["H", "4e", 0.1801, 0.4944, 0.9023], ["H", "4e", 0.2268, 0.6461, 0.9943], ["H", "4e", 0.2332, 0.5588, 0.2656]], "relaxed_in": "r²SCAN+rVV10", "starting_structure": "a measured one from the Crystallography Open Database"}, "values": {"refractive_index_at_long_wavelengths": 1.75, "electronic_permittivity": 3.06, "refractive_index_at_589_nm": 1.79, "refractive_index_at_589_nm_by_polarisation": {"at 15° from c": 1.64, "along b": 1.83, "at 45° from a": 1.88}, "birefringence_at_long_wavelengths": 0.199, "birefringence_at_589_nm": 0.231, "abbe_number": 26, "onset_of_direct_absorption_at_1_per_μm_eV": 4.3, "onset_above_band_gap_eV": 0.11, "onset_of_direct_absorption_at_10_per_μm_eV": 4.61, "direct_absorption_at_589_nm_per_μm": 0, "efficiency_of_an_ideal_solar_cell_0.5_μm_thick_by_direct_absorption_percent": 0.0}, "ground_state": {"method": "r²SCAN+rVV10", "program": "dft", "energy_above_hull_meV_per_atom": 199, "magnetic_order": "none"}, "notes_on_the_results": {"notes": ["Every transition is moved up by 1.58 eV, which makes the least direct gap 4.22 eV, as in HSE06. The band gap in HSE06 is 4.19 eV, and without phonons nothing is absorbed between the two.", "The transition across r²SCAN+rVV10's least direct gap, at Γ, is forbidden or nearly so: its Kane energy 2|p|²/m is under 0.01 eV. The first transition at that point whose mean Kane energy is 1 eV or more lies 1.49 eV higher.", "Some polarisation reaches 1 per μm at 4.28 eV, and at 4.58 eV all of them do, a spread of 0.29 eV. The first polarisation lies along b and the last at 14° from c, 90° apart.", "Up to 11 eV, the mean ε₂, smoothed by 0.1 eV, has peaks of 2.9 at 5.7 eV, 3.4 at 6.3 eV and 3.2 at 9.3 eV.", "Spin–orbit coupling, which is left out, narrows the least direct gap by 0.20 eV, and may move the onsets by as much.", "A uranyl group also absorbs light from about 2.5 eV (Skrodzki et al., 2018, Sci. Rep. 8, 11629), by an excitation within the group, which a band gap leaves out.", "The remaining notes are on the crystal's structure and ground state.", "The ground state's band edges weren't searched for again with spin–orbit coupling, so its gap with that may be too wide."]}, "run_times": {"this_property": ["HSE06 single point with band energies (72 atoms, 6 k-points, bands at 6 k-points): 6.3 min on 32 vCPUs (Intel Xeon).", "r²SCAN+rVV10 single point with independent-particle optics (72 atoms, 24 k-points, 423 bands, k·p interpolation between the k-points): 2.3 min on 16 vCPUs (Intel Xeon).", "r²SCAN+rVV10 single point with independent-particle optics (72 atoms, 24 k-points, 1 k-point for the optics, 157 empty bands): 75 s on 16 vCPUs (Intel Xeon).", "Together these used 4.3 vCPU-hours."]}}